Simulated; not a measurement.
{"material": "amorphous Al₈₈Si₁₂ oxynitride with 16% N", "family": "amorphous high-κ oxides", "design": {"base": "Al", "second": "Si", "second_percent": 12, "third": null, "third_percent": 0, "fourth": null, "fourth_percent": 0, "nitrogen": 16}, "nominal_atomic_percent": {"Al": 36.0, "N": 9.45, "O": 49.64, "Si": 4.91}, "method": "One cell of this glass, which learned potentials quenched from the melt and DFT then relaxed. One cell's values scatter about the glass's. Springs kept the hot anions from pairing. So fast a quench leaves more disorder than a real glass has, and the composition may really crystallise or unmix. VASP then calculated the cells in r²SCAN+rVV10 at one k-point, without spin. A cell counts as relaxed if no force is over 0.15 eV/Å. A learned potential proposes how the ions follow a strain or a field, and directions in which it slides are pinned. That can leave one cell's modulus a fifth too high. The moduli are Voigt's averages, an upper bound. Neighbours are counted within 1.32 times the cation's usual distance to its three nearest anions, and their means are over the cations. The mean bond length averages each kind of bond's median. The formation energy is from the elements' crystals and molecules, whose runs had their own cutoff and k-meshes, with no correction. The electrons' responses are plain r²SCAN's. The spectrum is of independent electrons on a finer mesh, with the empty bands raised by HSE06's shift. Tauc's line is fitted where α is 30,000 to 200,000 per cm, and no gap is given where it ends well below the cells' lowest transitions. The index is at 633 nm, from ε∞ in a finite field, with that spectrum's dispersion.", "check_against_measurements": {"summary": "Against measurements on dense films and bulk glasses of oxides and oxynitrides, this method's mean error, and its root-mean-square error in a change, were: density 1% low and 5% (45 cases); Young's modulus 18% low and 21% (29 cases); index 1% high and 3% (34 cases); dielectric constant κ 3% low and 37% (76 cases); Tauc gap 13% low and 23% (31 cases, and 1 with no value). Over amorphous materials of all sorts, they were 1% high and 2% for 50 bond lengths, and 1% high and 13% for 53 coordination numbers. No formation energy or thermal conductivity was compared.", "properties": {"density": {"bar": "met", "least_change_taken_as_resolved": "12%"}, "Young's modulus": {"bar": "missed, with an error in a change of 21% (23% among films), against a bar of 11% and 64% for predicting no change", "least_change_taken_as_resolved": "26%"}, "refractive index": {"bar": "missed, with an error in a change of 4.1% among films, against a bar of 3.5% and 19% for predicting no change", "least_change_taken_as_resolved": "7%"}, "dielectric constant κ": {"bar": "missed, with an error in a change of 37% (45% among films), against a bar of 15% and 90% for predicting no change", "least_change_taken_as_resolved": "57%"}, "Tauc gap": {"bar": "missed, with an error in a change of 23%, against a bar of 9% and 39% for predicting no change", "least_change_taken_as_resolved": "26%"}, "mean bond length": {"bar": "missed, with an error in a change of 2.7% among films, against a bar of 2% and 22% for predicting no change", "least_change_taken_as_resolved": "4%"}, "mean coordination number": {"bar": "missed, with an error in a change of 13% (15% among films), against a bar of 10% and 69% for predicting no change", "least_change_taken_as_resolved": "17%"}}}, "atoms_in_the_cell": {"Al": 35, "N": 9, "O": 49, "Si": 5}, "density_g_per_cm3": 3.061, "youngs_modulus_gpa": 178.467, "mean_coordination": 4.4, "mean_bond_length_angstrom": 1.806, "formation_energy_ev_per_atom": -2.862, "static_dielectric_constant": 7.609, "refractive_index": 1.719, "tauc_gap_ev": 5.187, "bulk_modulus_gpa": 138.553, "shear_modulus_gpa": 69.425, "electronic_dielectric_constant": 2.903, "hse06_gap_between_levels_at_gamma_ev": 4.636, "failures": [], "structure_from_the_learned_potential": {"cubic_cell_side_angstrom": 10.273, "positions_angstrom": {"Al": [[0.128, 6.421, 3.603], [5.955, 7.646, 4.871], [9.485, 9.095, 6.066], [8.469, 8.831, 3.196], [6.512, 7.983, 1.679], [3.411, 1.075, 8.012], [7.236, 4.378, 8.044], [2.7, 6.889, 8.02], [8.793, 2.93, 9.727], [8.458, 9.084, 0.104], [3.964, 8.025, 0.337], [6.006, 3.014, 3.541], [2.984, 0.661, 0.849], [2.842, 2.06, 3.044], [0.559, 4.954, 9.036], [1.476, 2.518, 9.342], [0.496, 2.325, 4.516], [7.757, 0.692, 7.823], [9.522, 3.172, 6.859], [3.02, 6.932, 4.634], [4.725, 5.587, 2.631], [5.417, 4.98, 5.664], [5.164, 10.047, 6.151], [3.958, 9.417, 3.095], [7.819, 1.047, 4.961], [2.126, 9.056, 6.641], [5.676, 10.235, 10.149], [5.691, 7.371, 8.037], [3.203, 5.139, 0.224], [1.205, 9.541, 3.58], [0.253, 1.751, 1.81], [1.81, 4.846, 6.015], [5.075, 3.004, 0.76], [4.115, 4.214, 7.947], [7.608, 1.202, 1.73]], "N": [[1.223, 3.07, 2.814], [1.61, 4.233, 0.137], [8.967, 2.134, 1.028], [7.78, 7.387, 0.494], [3.545, 4.186, 6.035], [7.753, 9.657, 1.719], [4.694, 6.277, 4.337], [10.241, 3.245, 8.583], [2.63, 0.284, 2.687]], "O": [[5.831, 8.396, 6.588], [5.003, 6.881, 1.446], [6.47, 3.866, 4.875], [7.065, 6.288, 8.427], [9.195, 10.164, 7.367], [2.958, 6.743, 9.865], [10.158, 8.201, 3.275], [5.173, 8.474, 9.376], [5.63, 4.059, 2.143], [3.622, 9.806, 7.083], [6.734, 0.686, 6.343], [2.946, 2.801, 8.335], [8.553, 4.717, 6.844], [2.67, 8.223, 3.511], [4.344, 2.479, 3.98], [4.399, 1.609, 6.497], [7.095, 1.628, 3.42], [8.419, 9.674, 4.733], [2.233, 1.871, 4.952], [9.168, 2.051, 5.472], [0.603, 3.646, 5.794], [4.349, 6.163, 7.839], [9.17, 7.395, 6.302], [7.02, 7.738, 3.394], [4.198, 0.781, 9.595], [9.682, 6.198, 9.278], [5.736, 4.108, 7.321], [4.891, 9.323, 1.466], [1.558, 8.353, 8.2], [0.106, 0.793, 3.348], [3.653, 2.274, 1.435], [1.557, 5.937, 4.619], [7.852, 2.47, 8.189], [2.805, 7.482, 6.278], [6.813, 6.274, 5.77], [1.669, 0.591, 8.45], [1.385, 1.393, 0.469], [4.553, 4.222, 9.824], [2.529, 9.25, 0.183], [1.667, 5.466, 7.715], [0.919, 9.441, 5.448], [3.079, 5.092, 2.031], [7.268, 10.088, 9.294], [9.052, 5.676, 4.383], [6.176, 1.609, 0.723], [7.819, 4.483, 9.784], [10.126, 9.382, 10.023], [0.434, 5.665, 2.097], [5.053, 9.381, 4.464]], "Si": [[1.442, 4.465, 1.855], [3.621, 2.592, 5.483], [1.283, 9.509, 9.36], [8.141, 6.178, 9.712], [8.435, 6.047, 5.804]]}}, "structure_relaxed_by_dft": {"cubic_cell_side_angstrom": 10.266, "positions_angstrom": {"Al": [[0.124, 6.421, 3.599], [5.949, 7.643, 4.869], [9.484, 9.085, 6.063], [8.463, 8.829, 3.196], [6.505, 7.985, 1.678], [3.409, 1.074, 8.005], [7.227, 4.368, 8.037], [2.701, 6.883, 8.015], [8.784, 2.925, 9.722], [8.448, 9.07, 0.105], [3.958, 8.02, 0.336], [6.006, 3.015, 3.54], [2.99, 0.665, 0.847], [2.847, 2.062, 3.042], [0.557, 4.947, 9.031], [1.477, 2.511, 9.331], [0.497, 2.322, 4.516], [7.762, 0.688, 7.821], [9.515, 3.169, 6.851], [3.013, 6.93, 4.624], [4.728, 5.581, 2.632], [5.409, 4.979, 5.664], [5.165, 10.041, 6.148], [3.952, 9.414, 3.085], [7.81, 1.045, 4.955], [2.131, 9.047, 6.633], [5.673, 10.221, 10.136], [5.687, 7.365, 8.031], [3.201, 5.141, 0.229], [1.207, 9.536, 3.573], [0.261, 1.752, 1.813], [1.801, 4.849, 6.014], [5.082, 3.0, 0.755], [4.108, 4.212, 7.941], [7.608, 1.206, 1.729]], "N": [[1.228, 3.072, 2.82], [1.609, 4.226, 0.138], [8.97, 2.142, 1.036], [7.76, 7.38, 0.492], [3.539, 4.192, 6.025], [7.748, 9.654, 1.718], [4.691, 6.27, 4.341], [10.235, 3.237, 8.572], [2.624, 0.289, 2.68]], "O": [[5.829, 8.392, 6.584], [4.987, 6.885, 1.455], [6.466, 3.87, 4.874], [7.057, 6.281, 8.414], [9.204, 10.159, 7.363], [2.954, 6.742, 9.855], [10.152, 8.198, 3.27], [5.166, 8.467, 9.367], [5.626, 4.057, 2.141], [3.624, 9.797, 7.079], [6.735, 0.684, 6.343], [2.947, 2.799, 8.325], [8.543, 4.709, 6.835], [2.667, 8.222, 3.507], [4.342, 2.485, 3.981], [4.404, 1.607, 6.496], [7.084, 1.624, 3.419], [8.415, 9.666, 4.736], [2.232, 1.865, 4.952], [9.158, 2.052, 5.461], [0.604, 3.644, 5.792], [4.35, 6.157, 7.832], [9.169, 7.386, 6.305], [7.008, 7.748, 3.397], [4.196, 0.78, 9.588], [9.671, 6.186, 9.268], [5.727, 4.094, 7.315], [4.897, 9.322, 1.464], [1.56, 8.343, 8.189], [0.111, 0.796, 3.347], [3.665, 2.268, 1.437], [1.548, 5.938, 4.617], [7.84, 2.466, 8.186], [2.805, 7.469, 6.272], [6.801, 6.272, 5.771], [1.669, 0.59, 8.445], [1.391, 1.401, 0.47], [4.543, 4.218, 9.817], [2.531, 9.245, 0.181], [1.672, 5.457, 7.715], [0.921, 9.428, 5.441], [3.078, 5.089, 2.035], [7.262, 10.075, 9.283], [9.037, 5.678, 4.371], [6.181, 1.607, 0.71], [7.807, 4.476, 9.78], [10.118, 9.363, 10.024], [0.435, 5.67, 2.092], [5.041, 9.381, 4.46]], "Si": [[1.438, 4.463, 1.854], [3.618, 2.592, 5.487], [1.279, 9.497, 9.354], [8.127, 6.174, 9.705], [8.422, 6.038, 5.8]]}}, "run_times": ["melt and quench on the learned potential PET-MAD-S 1.6 (with VASP's single points, to correct its pressure), 6 runs (98 to 105 atoms): 2,813 to 9,979 s each on 4 vCPUs (AMD EPYC, Intel Xeon).", "r²SCAN+rVV10 relaxation in VASP, 6 runs (98 to 105 atoms): 160 to 846 s each on 16 vCPUs (AMD EPYC, Intel Xeon).", "r²SCAN response to a field in VASP, 4 runs (98 to 105 atoms): 374 to 726 s each on 16 vCPUs (AMD EPYC, Intel Xeon).", "r²SCAN+rVV10 force constants in VASP, 4 runs (98 to 105 atoms): 400 to 557 s each on 16 vCPUs (AMD EPYC, Intel Xeon).", "r²SCAN+rVV10 elastic constants in VASP, 6 runs (98 to 105 atoms): 520 to 1,015 s each on 16 vCPUs (AMD EPYC, Intel Xeon).", "HSE06 levels in VASP, 4 runs (98 to 105 atoms): 80 to 289 s each on 16 vCPUs (AMD EPYC).", "r²SCAN optical spectrum in VASP, 4 runs (98 to 105 atoms): 233 to 455 s each on 16 vCPUs (AMD EPYC, Intel Xeon)."]}